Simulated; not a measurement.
{"formula": "TiWIr6", "space_group": "P-6m2", "property": "relaxed structure and formation energy", "method": {"name": "r²SCAN", "program": "dft", "known_error": "On alloys and other crystals with few anions or none in our tests, it missed measured formation enthalpies by 0.05 eV per atom and volumes by 1.5% on average. Its competing phases and elements may have used any of our builds. Put on one zero, their energies agreed within 0.13 meV per atom in nine of ten, but about one magnetic run in fifty ended in another state."}, "notes": ["A learned potential took the relaxation's first steps, and DFT finished it. No distortion of lower symmetry was looked for, except any that an order of spins or orbitals brings, so the crystal may be unstable against one.", "The values with spin–orbit coupling rest on a further run, with no atom moved. All the others leave it out.", "The hull is built from a list of measured and predicted phases of these elements, in the same method. Most of those were relaxed by a learned potential and then loosely by DFT, which in a few left the potential's cell as it was.", "In our tests the cohesive energies of 22 transition metals missed by 0.4 eV per atom on average, and a compound carries its elements' errors in proportion.", "The states at the Fermi level are averaged over about 0.1 eV.", "A label such as Ir1 counts that element's sites, in the structure's order.", "The formation energy is relative to ω-Ti (lower in r²SCAN than its usual form), bcc W and fcc Ir.", "Our list of phases has no other structure of this formula, so none was compared."], "structure": {"cell": {"a": 5.488, "c": 4.402}, "sites": [["Ti", "1a", 0, 0, 0], ["W", "1d", "1/3", "2/3", 0.5], ["Ir", "3j", 0.5005, 0.4995, 0], ["Ir", "3k", 0.8314, 0.1686, 0.5]], "relaxed_in": "r²SCAN", "before_relaxation": {"source": "a calculated one from the Open Quantum Materials Database", "space_group": "P-6m2", "cell": {"a": 5.521, "c": 4.428}, "sites": [["Ti", "1a", 0, 0, 0], ["W", "1d", "1/3", "2/3", 0.5], ["Ir", "3j", 0.5006, 0.4994, 0], ["Ir", "3k", 0.8317, 0.1683, 0.5]]}}, "values": {"formation_energy_eV_per_atom": -0.6, "energy_above_hull_meV_per_atom": 0, "cohesive_energy_eV_per_atom": 7.52, "band_gap_eV": 0.0, "states_at_fermi_level_per_eV_per_atom": 0.36, "unenhanced_sommerfeld_coefficient_mJ_per_K2_per_mol_of_atoms": 0.85, "density_g_per_cm3": 20.03, "volume_Å3_per_atom": 14.35, "magnetic_order": "none", "formation_energy_with_spin_orbit_eV_per_atom": -0.592, "band_gap_with_spin_orbit_eV": 0.0, "states_at_fermi_level_with_spin_orbit_per_eV_per_atom": 0.37, "dimensions_of_bonding": 3, "is_polar": false, "nearest_neighbours_Å": {"Ir–Ir": 2.71, "W–Ir": 2.71, "Ti–Ir": 2.72}, "neighbours": {"Ti": "12 Ir (6 at 2.72 and 6 at 2.74 Å) [anticuboctahedron]", "W": "12 Ir (6 at 2.71 and 6 at 2.74 Å) [anticuboctahedron]", "Ir1": "8 Ir (4 at 2.71, 2 at 2.74 and 2 at 2.75 Å), 2 W at 2.71 Å and 2 Ti at 2.74 Å [anticuboctahedron]", "Ir2": "8 Ir (6 at 2.71 and 2 at 2.78 Å), 2 Ti at 2.72 Å and 2 W at 2.74 Å [anticuboctahedron]"}, "shortest_distances_of_other_pairs_Å": {"Ti–W": 3.86}, "lowest_mixture_of_other_formulas": [{"formula": "TiIr3", "space_group": "Pm-3m", "share_of_atoms": 0.5, "formation_energy_eV_per_atom": -0.782, "structure_is_from": "the Materials Project"}, {"formula": "WIr3", "space_group": "P6_3/mmc", "share_of_atoms": 0.5, "formation_energy_eV_per_atom": -0.367, "structure_is_from": "the Materials Project"}], "energy_above_that_mixture_meV_per_atom": -26}, "notes_on_the_results": {"notes": ["The relaxed crystal is itself among the listed phases, one from OQMD.", "No lower state came from starting with parallel spins."]}, "run_times": {"relaxation_and_ground_state": ["The learned potential PET-MAD, first guess at the structure, which DFT may not use (8 atoms): 9 s on 4 vCPUs (AMD EPYC).", "r²SCAN single point, 5 runs (8 atoms): from 8 s to 13 s (both of those: 392 k-points, spin-polarised, light settings) on 4 vCPUs (AMD EPYC), summing to 47 s.", "r²SCAN relaxation (8 atoms, 441 k-points, 5 steps): 17 s on 4 vCPUs (AMD EPYC).", "r²SCAN single point with band energies (8 atoms, 441 k-points, bands at 166 k-points): 19 s on 4 vCPUs (AMD EPYC).", "r²SCAN single point with density of states (8 atoms, 189 k-points, 1,512-point k-mesh for the density of states): 16 s on 4 vCPUs (AMD EPYC).", "r²SCAN+SOC single point with density of states (8 atoms, 189 k-points, 1,512-point k-mesh for the density of states): 18 s on 16 vCPUs (AMD EPYC).", "Together these used 12 vCPU-minutes."]}}